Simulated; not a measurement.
{"formula": "PbBiO2Br", "space_group": "Cmcm", "property": "Bader charges", "method": {"name": "r²SCAN, with Bader's analysis of the density", "program": "our DFT code", "known_error": "In our tests on over 100 crystals, our DFT code's and VASP's mean charges of an element differed by 0.01 e in the median, and by about 0.3 e at most, in perchlorates, where our DFT code's match a calculation with all the electrons."}, "notes": ["A Bader charge is not an oxidation state: in a salt it's usually smaller, and in an alloy it also counts how the atoms share the space.", "Our own script averages the atoms' charges, and gives any maximum of the density on a bond between two like atoms of a non-metal or metalloid to those atoms.", "The values leave out spin–orbit coupling.", "The remaining notes are on the crystal's structure and ground state.", "With spin–orbit coupling a gap in r²SCAN is usually too narrow, so it needn't be nearer the real one than the gap without."], "values": {"mean_charges_e": {"Pb": 1.36, "Bi": 1.85, "O": -1.24, "Br": -0.73}, "mean_basin_volumes_Å3": {"Pb": 22.4, "Bi": 20.8, "O": 13.6, "Br": 34.0}}, "structure": {"cell": {"a": 5.714, "b": 12.952, "c": 5.648}, "sites": [["Pb", "4c", 0, 0.1013, 0.25], ["Bi", "4c", 0, 0.4158, 0.25], ["O", "8e", 0.2646, 0, 0], ["Br", "4c", 0, 0.7545, 0.25]], "relaxed_in": "r²SCAN", "starting_structure": "a calculated one from the Open Quantum Materials Database"}, "ground_state": {"method": "r²SCAN", "program": "our DFT code", "energy_above_hull_meV_per_atom": 0, "magnetic_order": "none"}, "notes_on_the_results": {"notes": ["The remaining notes are on the crystal's structure and ground state.", "Without spin–orbit coupling, a wide gap in r²SCAN of an oxide of Bi is typically within about 10% of the measured edge of absorption."]}, "run_times": {"this_property": ["Our DFT code, r²SCAN single point with Bader charges (10 atoms, 200 k-points): 21 s on 4 vCPUs (Intel Xeon)."]}}